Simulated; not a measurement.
{"formula": "NaBa2ReO6", "space_group": "Fm-3m", "property": "electronic permittivity and Born charges", "method": {"name": "HSE06 perturbation theory, with the ions held, on the structure from r²SCAN", "program": "dft", "known_error": "In our tests of HSE06 on 19 crystals without moments, the electronic permittivity was typically 2% from the measured one, and at worst 35% too low."}, "notes": ["The indices and the reflectance, at normal incidence, hold well below the gap and above the vibrations, and the polarisability is by Clausius and Mossotti's relation.", "Tensors have x along a and y in the plane of a and b, and a Born tensor is that of the atom at its site's listed position, with a row for each direction of the field.", "The values leave out spin–orbit coupling.", "The remaining notes are on the crystal's structure and ground state.", "The gap in r²SCAN is typically 20 to 30% too narrow, by our tests."], "caution": "Some of these results are doubtful; see the notes after them.", "structure": {"cell": {"a": 8.296}, "sites": [["Na", "4a", 0, 0, 0], ["Ba", "8c", 0.25, 0.25, 0.25], ["Re", "4b", 0.5, 0.5, 0.5], ["O", "24e", 0.274, 0, 0]], "relaxed_in": "r²SCAN", "starting_structure": "a measured one from the Crystallography Open Database"}, "values": {"electronic_permittivity": 3.88, "refractive_index": 1.97, "principal_refractive_indices": [1.969, 1.969, 1.969], "birefringence": 0.0, "reflectance_below_the_gap": 0.107, "electronic_polarisability_Å3_per_formula_unit": 16.7, "electronic_permittivity_tensor": [[3.88, 0, 0], [0, 3.88, 0], [0, 0, 3.88]], "born_charges_e": [{"site": "Na", "mean": 1.43}, {"site": "Ba", "mean": 2.78}, {"site": "Re", "mean": 6.87}, {"site": "O", "mean": -2.31, "tensor": [[-3.46, 0, 0], [0, -1.73, 0], [0, 0, -1.73]]}]}, "ground_state": {"method": "r²SCAN", "program": "dft", "energy_above_hull_meV_per_atom": 0, "magnetic_order": "none"}, "notes_on_the_results": {"notes": ["The structure's stability wasn't tested in HSE06. In r²SCAN a vibration at Γ is imaginary, at 54i cm⁻¹."]}, "run_times": {"this_property": ["HSE06 single point (10 atoms, 3×3×3 k-mesh): 5 s on 16 vCPUs (Intel Xeon).", "HSE06 DFPT permittivity and Born charges with their ground state (10 atoms, 3×3×3 k-mesh, further k-points of its own for the field's response): 17 s on 16 vCPUs (AMD EPYC).", "Together these used 5.9 vCPU-minutes."]}}